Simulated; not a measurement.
{"formula": "Sr2VN3", "space_group": "C2/c", "property": "band gap", "method": {"name": "HSE06, without phonons or spin–orbit coupling, but for the values that name the coupling", "program": "dft", "known_error": "In our tests on 150 semiconductors to which it gave 1 to 4 eV, HSE06 missed the measured gap by 0.3 eV on average, and was up to about 1 eV too narrow in ionic ones."}, "values": {"band_gap_eV": 2.55, "gap_type": "direct", "valence_top_at": "Γ", "conduction_bottom_at": "Γ", "least_direct_gap_eV": 2.55, "band_gap_with_spin_orbit_eV": 2.55}, "structure": {"cell": {"a": 5.704, "b": 10.982, "c": 12.293, "beta": 90.82}, "sites": [["Sr", "8f", 0.2452, 0.1109, 0.4228], ["Sr", "8f", 0.246, 0.1974, 0.8537], ["V", "8f", 0.2443, 0.498, 0.3359], ["N", "4e", 0, 0.0227, 0.25], ["N", "4e", 0, 0.5533, 0.25], ["N", "8f", 0.2212, 0.3401, 0.3667], ["N", "8f", 0.2385, 0.0893, 0.0466]], "relaxed_in": "r²SCAN", "starting_structure": "a calculated one from the Materials Project"}, "ground_state": {"method": "r²SCAN", "program": "dft", "energy_above_hull_meV_per_atom": 0, "band_gap_eV": 1.89, "magnetic_order": "none"}, "notes_on_the_results": {"notes": ["Spin–orbit coupling doesn't change the gap in r²SCAN on this structure, and so is taken not to change HSE06's."]}, "run_times": {"this_property": ["HSE06 single point with band energies (24 atoms, 30 k-points, bands at 5 k-points): 6.9 min on 16 vCPUs (Intel Xeon).", "r²SCAN+SOC single point with band energies (24 atoms, 30 k-points, with a search for the band edges over many further k-points): 9.1 min on 16 vCPUs (AMD EPYC).", "Together these used 4.3 vCPU-hours.", "Of these, the runs added for a study of the band edges with spin–orbit coupling (methods run: r²SCAN+SOC) used 2.4 vCPU-hours.", "A calculation may also rest on runs that weren't added for it."]}}